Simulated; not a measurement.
{"property": "core-level binding energies and their shifts (XPS)", "surface": "hydroxylated MgO(111), with 13.1 bridging OH per nm²", "species": "AlMe2Cl (chlorodimethylaluminium), adsorbed whole. Its Al is bonded to 1 O of the surface. It accepts 2 hydrogen bonds.", "structure_from": "r²SCAN+rVV10 in our DFT code relaxed it, after a search with a learned potential. It's the lowest structure found in which the adsorbate stays whole, and its reactions, which may lead lower, weren't searched for. In that functional it lies at -2.06 eV from the clean slab and the free adsorbate.", "series": ["Core levels after adsorption of the methylaluminium chlorides on hydroxylated MgO(111), with 13.1 bridging OH per nm², changing the number of Cl", "Core levels after adsorption of compounds of Al on hydroxylated MgO(111), with 13.1 bridging OH per nm², changing the ligands", "Core levels after adsorption of AlMe2Cl on hydroxylated crystalline oxides, changing the oxide"], "slab": "The slab was cut from the bulk crystal, with 3 layers of Mg, of which the lowest is held. Both its outer planes are of OH. Here its cell has 30 H, 48 O, 36 Mg, Al, 2 C and Cl in all, on 0.91 nm², which makes 1.09 of the added species per nm².", "definition": "A binding energy is the energy that takes one electron out of that atom's core shell, with the other electrons relaxed and the nuclei held, as in the main line of an X-ray photoelectron spectrum (XPS). It counts from the clean face's vacuum level, with the substrate's own lines held where they are on the clean face, as spectra are aligned in practice. A measured spectrum counts from the sample's Fermi level, and so lies several eV lower, so it's the distances between the lines here, the substrate's included, that compare with one. A shift is this line less the other, so that a positive one is a higher binding energy. Its initial-state part is the change in the depth of the shell's Kohn–Sham level without a hole, and its final-state part is the rest, which is negative where the hole is better screened. Satellites, multiplets and vibrations are left out.", "method": "Plane-wave PAW DFT in VASP 6.6.1, in r²SCAN, HSE06 and PBEsol, all on that one structure, with a cutoff of 450 eV, real-space projectors, Gaussian smearing of 0.05 eV, the Γ point, and the Coulomb kernel cut off across the vacuum. The PAW files are H, O, Mg_GW, Al_GW, C and Cl_GW. Each energy is the difference of two self-consistent total energies, with and without the hole (ΔSCF). The hole is spherical and has no spin, and the rest of the core is frozen. The runs have no spin. The electron leaves the slab. Our own classical correction turns the thin slab, with a hole in every cell, into a thick solid with one hole. It treats the hole as a charge in a layered dielectric (after Komsa and Pasquarello, Phys. Rev. Lett. 110, 095505, 2013), whose permittivity is the slab's own answer to a field in r²SCAN. With a hole the bands' fillings are held, with few or no empty bands, so VASP's warnings of too few bands and of their order are expected. The energy is minimised until a step gains under 3 meV, or for at most 16 steps (twice, if those still gain over 30), in PBEsol from the ground state's orbitals, and then in each other functional from the last one's. That aims at the state which grows out of the ground state, though where the hole pulls an empty level down, electrons can drift into it. Charges are Bader's, from critic2, and count the hole's own. They're only a rough guide to a shift, since a hole makes its atom's basin swell, and the border between two atoms of one element moves easily. So a species' gain of Bader electrons overstates what the hole draws from the slab, most of all where its atom is bonded to the surface. A bond here is a distance within about 0.4 Å of the sum of two covalent radii.", "scale": "The calculation gives only differences, so each functional is made to match one measured line of each element, which no shift depends on: Al 2p3/2 at 72.7 eV from the Fermi level in aluminium (as given by Preobrajenski et al., 2021), with HSE06 made to match r²SCAN on AlCl3 gas instead; Cl 2p3/2 at 207.39 eV in HCl gas (as given by Beach, 1985); C 1s at 290.84 eV in CH4 gas (as given by Wang and Chong, 2025); O 1s at 539.9 eV in H2O gas (as given by Ozaki et al., 2016); Mg 2p3/2 at 49.5 eV from the Fermi level in magnesium (as given by the X-Ray Data Booklet), with HSE06 made to match r²SCAN on MgCp2 gas instead. ", "known_errors": "Our lab check was on OH, water and small molecules on oxides, half of them on TiO₂. r²SCAN missed 14 measured shifts between two lines of one element in one sample by 0.30 eV on average, or 11% of their mean size (HSE06 by 0.31 eV and PBEsol by 0.29 eV), and by 1.1 at most, and had the right sign in 14 of the 14 of 0.2 eV or more. It missed 4 distances between lines of unlike elements by 0.34 eV on average, or 0.16% (HSE06 by 0.26 eV and PBEsol by 0.53 eV), and by 0.5 at most. That met our own marks. It had no case like this one, with such a species on this sort of substrate, so these values' errors may be larger. The scale of Al and Mg is set in a metallic crystal, and carries over to other materials less well. On such scales r²SCAN's binding energies of gases were off from measurements by -0.1 to +0.1 eV for Sn, -1.2 to -0.3 eV for Ti, -1.1 to -0.3 eV for Cr, +0.3 to +0.4 eV for Fe and +0.2 to +0.9 eV for Co (at most 0.3%), and no other element was tested. A distance between such a line and another element's has that error too, and shifts between like compounds should be surer. On the molecules by which we chose the PAW files, r²SCAN's shifts differed on average from those of all-electron PySCF, whose whole core relaxes, by 0.15 eV for Al (6%; 6 molecules; 0.09 eV in the final-state part alone), 0.09 eV for Cl (3%; 7 molecules; 0.03 eV in the final-state part alone), 0.05 eV for C (1%; 10 molecules; 0.03 eV in the final-state part alone), 0.03 eV for O (2%; 8 molecules; 0.05 eV in the final-state part alone) and 0.29 eV for Mg (12%; 4 molecules; 0.07 eV in the final-state part alone). In tests on a few insulators and semiconductors, a line moved by 0.03 eV on average and 0.16 at most with the holes twice as far apart, at the same coverage (21 holes, in PBEsol); by 0.03 eV on average and 0.10 at most with a thicker slab (9 holes, in PBEsol); by 0.01 eV on average and 0.08 at most with a finer k-mesh (15 holes, in PBEsol); by 0.03 eV on average and 0.13 at most with a cutoff of 600 eV and exact projectors (9 holes, in r²SCAN). Between our thin slabs of one compound, the distance of the substrate's own lines from each other varies by up to about 0.4 eV (0.7 in SrTiO₃). No shift of a surface species from a free molecule was checked against measurements, and such a one also has the error of the face's vacuum level. The lines are for this coverage, and include the field of the species in the other cells. In three PBEsol tests outside metals, a quarter of the coverage moved a line by 0.14 to 0.37 eV, or 14 to 27% of the species' change to the vacuum level. A line also depends on its structure: bonds 0.02 Å shorter moved one molecule's Hf 4f by 0.22 eV.", "substrate": {"about": "Its own lines are of a hole on one atom near the clean slab's middle, which is only 3 Å under its outermost atoms, moved by their initial-state shifts to the mean of that element's atoms there.", "binding_energy_eV": {"Mg 2p3/2": {"r²SCAN": 51.51, "HSE06": 51.55, "PBEsol": 51.35}, "O 1s": {"r²SCAN": 532.23, "HSE06": 532.09, "PBEsol": 532.36}}, "electronic_permittivity_in_the_slab's_middle_in_r²SCAN": 2.9, "change_of_the_vacuum_level_from_the_clean_face's_in_r²SCAN_eV": 2.21}, "lines": [{"line": "Al 2p3/2", "atom": "Al1", "which_is": "Al in AlMe2Cl, bonded to 2 C and Cl, and to O of the surface", "atoms_like_it_with_itself": 1, "bond_lengths_ang": {"C": [1.98, 1.98], "Cl": [2.23], "surface O": [1.86]}, "height_over_the_clean_face's_outermost_heavy_atom_ang": 2.2, "binding_energy_eV": {"r²SCAN": 76.5, "HSE06": 76.41, "PBEsol": 76.39}, "shifts": [{"from": "free AlMe2Cl's Al bonded to 2 C and Cl", "eV": {"r²SCAN": -3.95, "HSE06": -4.03, "PBEsol": -3.98}, "initial-state_part_in_r²SCAN_eV": -2.91, "final-state_part_in_r²SCAN_eV": -1.04}], "in_r²SCAN": {"bader_charge_without_and_with_the_hole_e": [2.35, 2.48], "species'_gain_of_bader_electrons_with_the_hole": 0.17, "correction_for_the_hole's_images_already_included_eV": 3.5}}, {"line": "Cl 2p3/2", "atom": "Cl2", "which_is": "Cl in AlMe2Cl, bonded to Al", "atoms_like_it_with_itself": 1, "bond_lengths_ang": {"Al": [2.23]}, "hydrogen_bonds": ["accepted from O, 2.39 Å from the H", "accepted from O, 2.56 Å from the H"], "height_over_the_clean_face's_outermost_heavy_atom_ang": 2.9, "binding_energy_eV": {"r²SCAN": 201.8, "HSE06": 201.73, "PBEsol": 201.85}, "shifts": [{"from": "free AlMe2Cl's Cl bonded to Al", "eV": {"r²SCAN": -3.55, "HSE06": -3.6, "PBEsol": -3.52}, "initial-state_part_in_r²SCAN_eV": -2.55, "final-state_part_in_r²SCAN_eV": -1.0}], "in_r²SCAN": {"bader_charge_without_and_with_the_hole_e": [-0.83, 0.0], "species'_gain_of_bader_electrons_with_the_hole": 0.1, "correction_for_the_hole's_images_already_included_eV": 3.55}}, {"line": "C 1s", "atom": "C3", "which_is": "C in AlMe2Cl, bonded to 3 H and Al", "atoms_like_it_with_itself": 2, "bond_lengths_ang": {"H": [1.1, 1.1, 1.1], "Al": [1.98]}, "height_over_the_clean_face's_outermost_heavy_atom_ang": 2.9, "binding_energy_eV": {"r²SCAN": 286.54, "HSE06": 286.53, "PBEsol": 286.64}, "shifts": [{"from": "free AlMe2Cl's C bonded to 3 H and Al", "eV": {"r²SCAN": -3.37, "HSE06": -3.41, "PBEsol": -3.35}, "initial-state_part_in_r²SCAN_eV": -2.48, "final-state_part_in_r²SCAN_eV": -0.89}], "in_r²SCAN": {"bader_charge_without_and_with_the_hole_e": [-0.71, -1.34], "species'_gain_of_bader_electrons_with_the_hole": 0.08, "range_of_the_like_atoms'_initial-state_shifts_from_this_one_eV": [0.0, 0.12], "correction_for_the_hole's_images_already_included_eV": 3.58}}, {"line": "O 1s", "atom": "O4", "which_is": "surface O bonded to H and 3 Mg, and to Al of the species", "atoms_like_it_with_itself": 1, "bond_lengths_ang": {"H": [0.98], "Mg": [2.22, 2.29, 2.34], "species Al": [1.86]}, "hydrogen_bonds": ["donated to O, 2.21 Å from the H", "donated to O, 1.96 Å from the H"], "height_over_the_clean_face's_outermost_heavy_atom_ang": 0.3, "binding_energy_eV": {"r²SCAN": 535.05, "HSE06": 534.94, "PBEsol": 534.96}, "shifts": [{"from": "the substrate's own line", "eV": {"r²SCAN": 2.82, "HSE06": 2.85, "PBEsol": 2.6}, "initial-state_part_in_r²SCAN_eV": 2.39, "final-state_part_in_r²SCAN_eV": 0.43}], "in_r²SCAN": {"bader_charge_without_and_with_the_hole_e": [-1.55, -0.97], "correction_for_the_hole's_images_already_included_eV": 3.26}}], "agreement_of_the_functionals": {"shifts_whose_sign_they_agree_on": 4, "shifts_whose_sign_they_disagree_on": 0, "their_mean_span": "0.12 eV, or 3% of the shifts' mean size"}, "clean_face's_top_atoms'_binding_energies_in_r²SCAN_eV": ["O bonded to H and 3 Mg, 0.0 Å deep: 534.41", "O bonded to 6 Mg, 2.3 Å deep: 532.23"], "structure": {"about": "In Å, with z along the outward normal. The atoms with lines are numbered, and the rest of the species and the slab's nearest atoms follow.", "cell_ang": [[10.276, 0.0, 0.0], [-5.138, 8.899, 0.0], [0.0, 0.0, 22.0]], "atoms": ["Al1 0.00 0.00 0.00", "Cl2 1.36 1.61 0.73", "C3 0.61 -1.72 0.77", "O4 0.40 0.09 -1.81", "H 0.75 -1.57 1.85", "H 1.56 -2.12 0.40", "H -0.14 -2.52 0.69", "C -1.79 0.51 0.66", "H -2.68 0.01 0.25", "H -1.98 1.59 0.64", "H -1.78 0.25 1.73", "H 1.36 0.25 -1.72", "H -2.26 1.51 -1.24", "H 0.32 -2.80 -1.23", "H -2.32 -1.34 -1.21", "H 2.85 -1.46 -1.21", "Mg 1.13 -1.43 -3.25", "Mg 1.12 1.66 -3.31", "Mg -1.45 0.11 -3.25", "H 2.74 1.72 -1.22", "H 0.40 2.95 -1.23", "H -4.88 0.14 -1.20", "O 2.77 1.55 -2.17", "O -2.24 -1.36 -2.16", "O 2.81 -1.36 -2.16", "O -2.26 1.57 -2.19", "O 0.27 -2.87 -2.18", "O 0.27 3.07 -2.18", "O 1.96 0.11 -4.41", "H -2.29 4.52 -1.20", "O -0.58 -1.36 -4.42", "O -0.57 1.57 -4.43", "O -4.86 0.11 -2.16", "H 2.83 4.51 -1.20"]}, "run_times": ["the ground state of a slab in VASP, in PBEsol and then r²SCAN and then HSE06, with its answer to a field (118 atoms): 555 s on 16 vCPUs (AMD EPYC).", "a core hole of a slab in VASP, in PBEsol and then r²SCAN and then HSE06, 4 runs (118 atoms): 244 to 321 s each on 16 vCPUs (AMD EPYC, Intel Xeon)."]}